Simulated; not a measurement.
{"formula": "TiNb3Ga4", "space_group": "Pmn2_1", "property": "Bader charges", "method": {"name": "r²SCAN, with Bader's analysis of the density", "program": "our DFT code", "known_error": "In our tests on over 100 crystals, our DFT code's and VASP's mean charges of an element differed by 0.01 e in the median, and by about 0.3 e at most, in perchlorates, where our DFT code's match a calculation with all the electrons."}, "notes": ["A Bader charge is not an oxidation state: in a salt it's usually smaller, and in an alloy it also counts how the atoms share the space.", "Our own script averages the atoms' charges, and gives any maximum of the density on a bond between two like atoms of a non-metal or metalloid to those atoms.", "Electrons between the atoms, as in an electride, count as an atom's unless the density has a maximum there."], "values": {"mean_charges_e": {"Ti": 1.03, "Nb": 0.51, "Ga": -0.64}, "mean_basin_volumes_Å3": {"Ti": 11.6, "Nb": 16.5, "Ga": 17.1}}, "structure": {"cell": {"a": 8.593, "b": 5.488, "c": 5.489}, "sites": [["Ti", "2a", 0, 0.0243, 0], ["Nb", "2a", 0, 0.478, 0.4531], ["Nb", "4b", 0.2499, 0.2517, 0.7251], ["Ga", "2a", 0, 0.5173, 0.9584], ["Ga", "2a", 0, 0.9829, 0.4934], ["Ga", "4b", 0.2341, 0.7533, 0.7253]], "relaxed_in": "r²SCAN", "starting_structure": "a calculated one from the Alexandria database"}, "ground_state": {"method": "r²SCAN", "program": "our DFT code", "energy_above_hull_meV_per_atom": 110, "magnetic_order": "none"}, "run_times": {"this_property": ["Our DFT code, r²SCAN single point with Bader charges (16 atoms, 392 k-points): 43 s on 16 vCPUs (Intel Xeon)."]}}